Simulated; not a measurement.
{"formula": "TaNi2Zn", "space_group": "P4/mmm", "property": "orbital make-up of the electronic states", "method": {"name": "r²SCAN, with Löwdin's projections of the states", "program": "our DFT code", "known_error": "In our tests on 61 crystals, our DFT code and VASP agreed within 0.05 eV on a centre and 1 point on a share nine times in ten, but another choice of orbitals often changes a share by 10 to 60% of itself, and typically moves a centre by 0.1 eV, or by 0.3 for an early metal's d and 0.7 for a metal's p."}, "notes": ["Our DFT code projects the states on free atoms' orbitals, made orthogonal by Löwdin's method, and our own script averages over energy, so counts and shares are approximate.", "A shell's centre is the mean energy of the middle 80% of its filled states, over all its element's atoms, and its marks are the means around their 10% and 90% points. Its count includes its share of the bonds, so a formally empty shell has one too.", "In our tests against measurement (in arXiv:1505.05245 and arXiv:2007.11150), r²SCAN put the d states of Zn and Cd 1.6 to 3.2 eV too high.", "Energies are from the Fermi level, and states are counted down to −12 eV, or −17 for Ta 5d and Zn 3d. A shell may have gaps between its marks, so its centre is a mean and needn't be a level. Weight in a distant band can pull a mark far out, and the centre too.", "Densities of states are of both spins, and are converged to about 5%, except beside narrow peaks and in dips. Those at the Fermi level are averaged over about 0.1 eV, so beside a steep edge they take in its tail.", "The rest of the states lies in shells that aren't named, such as most elements' outer s, or in no orbital, as between the atoms. Most metals' empty p shells aren't projected on, so their neighbours' counts and shares take in part of that weight.", "These states are calculated without spin–orbit coupling, which would split Ta 5d."], "values": {"filled_shells": {"Ta 5d": {"electrons_per_atom": 4.2, "centre_eV": -2.69, "lower_mark_eV": -4.8, "upper_mark_eV": -0.4}, "Ni 3d": {"electrons_per_atom": 8.9, "centre_eV": -2.13, "lower_mark_eV": -3.6, "upper_mark_eV": -1.0}, "Zn 3d": {"electrons_per_atom": 10.0, "centre_eV": -7.42, "lower_mark_eV": -7.8, "upper_mark_eV": -6.7}}, "states_at_the_fermi_level_per_eV_per_atom": 0.55, "mean_states_per_eV_per_atom_in_ranges_from_the_fermi_level": {"−1.5 to 0 eV": 0.95, "−0.3 to 0 eV": 0.6, "0 to 0.3 eV": 0.51, "0 to 1.5 eV": 0.55}, "shares_at_the_fermi_level_percent": {"Ni 3d": 49, "Ta 5d": 35, "the rest": 16}, "states_at_the_fermi_level_per_eV_per_atom_of_its_element": {"Ta 5d": 0.76, "Ni 3d": 0.54, "Zn 3d": 0.009}}, "structure": {"cell": {"a": 2.753, "c": 6.757}, "sites": [["Ta", "1a", 0, 0, 0], ["Ni", "2h", 0.5, 0.5, 0.271], ["Zn", "1b", 0, 0, 0.5]], "relaxed_in": "r²SCAN", "starting_structure": "a calculated one from the Alexandria database"}, "ground_state": {"method": "r²SCAN", "program": "our DFT code", "energy_above_hull_meV_per_atom": 53, "magnetic_order": "none"}, "notes_on_the_results": {"notes": ["Within 1.5 eV of the Fermi level the density of states, per eV and atom and averaged over about 0.1 eV, is highest (2.26) at the lower end of that range. Within 1.5 eV of the Fermi level it is lowest (0.32) at +1.45 eV.", "The remaining notes are on the crystal's structure and ground state.", "Another structure of this formula, one built by analogy with a form of TaCo₂Zn, in space group Fm-3m, lies 29 meV per atom below the crystal."]}, "run_times": {"this_property": ["Our DFT code, r²SCAN single point with density of states (4 atoms, 1,014 k-points, 5,760-point k-mesh for the density of states): 31 s on 4 vCPUs (Intel Xeon)."]}}